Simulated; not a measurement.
{"formula": "K2Ni3Te4", "space_group": "Fmmm", "property": "orbital make-up of the electronic states", "method": {"name": "r²SCAN+rVV10, with Löwdin's projections of the states", "program": "our DFT code", "known_error": "In our tests on 61 crystals, our DFT code and VASP agreed within 0.05 eV on a centre and 1 point on a share nine times in ten, but another choice of orbitals often changes a share by 10 to 60% of itself, and typically moves a centre by 0.1 eV, or by 0.3 for an early metal's d and 0.7 for a metal's p."}, "notes": ["Our DFT code projects the states on free atoms' orbitals, made orthogonal by Löwdin's method, and our own script averages over energy, so counts and shares are approximate.", "A shell's centre is the mean energy of the middle 80% of its filled states, over all its element's atoms, and its marks are the means around their 10% and 90% points. Its count includes its share of the bonds, so a formally empty shell has one too.", "Energies are from the valence-band top, and states are counted down to −12 eV, or −17 for K 3p, Te 5s and Te 5p. A shell may have gaps between its marks, so its centre is a mean and needn't be a level. Weight in a distant band can pull a mark far out, and the centre too.", "The shares of the highest filled and the lowest empty state are means over any states that are degenerate with them. Those within 0.3 eV can differ, since a flatter band nearby can outweigh that state.", "The rest of the states lies in shells that aren't named, such as most elements' outer s, or in no orbital, as between the atoms. Most metals' empty p shells aren't projected on, so their neighbours' counts and shares take in part of that weight.", "These states are calculated without spin–orbit coupling, which would split Te 5p.", "The remaining notes are on the crystal's structure and ground state.", "Without spin–orbit coupling, a narrow gap in r²SCAN+rVV10 of a compound of Sb, Te, Hg or Tl can be too wide as well as too narrow."], "values": {"filled_shells": {"K 3p": {"electrons_per_atom": 6.0, "centre_eV": -15.15, "lower_mark_eV": -15.3, "upper_mark_eV": -15.1}, "Ni 3d": {"electrons_per_atom": 9.0, "centre_eV": -1.79, "lower_mark_eV": -3.6, "upper_mark_eV": -0.8}, "Te 5s": {"electrons_per_atom": 1.8, "centre_eV": -11.84, "lower_mark_eV": -13.0, "upper_mark_eV": -8.6}, "Te 5p": {"electrons_per_atom": 4.6, "centre_eV": -3.51, "lower_mark_eV": -5.4, "upper_mark_eV": -1.1}}, "shares_within_0.3_eV_of_the_valence_band_top_percent": {"Te 5p": 55, "Ni 3d": 43, "the rest": 2}, "shares_within_0.3_eV_of_the_conduction_band_bottom_percent": {"Ni 3d": 44, "Te 5p": 40, "Te 5s": 6, "the rest": 11}, "shares_of_the_highest_filled_state_percent": {"Te 5p": 61, "Ni 3d": 38, "the rest": 1}, "shares_of_the_lowest_empty_state_percent": {"Ni 3d": 47, "Te 5p": 34, "Te 5s": 7, "the rest": 13}}, "structure": {"cell": {"a": 6.317, "b": 11.366, "c": 13.495}, "sites": [["K", "8i", 0, 0, 0.3608], ["Ni", "4a", 0, 0, 0], ["Ni", "8e", 0.25, 0.25, 0], ["Te", "16m", 0, 0.1629, 0.1229]], "relaxed_in": "r²SCAN+rVV10", "starting_structure": "a calculated one from the Alexandria database"}, "ground_state": {"method": "r²SCAN+rVV10", "program": "our DFT code", "energy_above_hull_meV_per_atom": 51, "magnetic_order": "none"}, "notes_on_the_results": {"notes": ["The highest energy at which K 3p holds most of the states is −15.10 eV, and the next band begins 1.70 eV above that."]}, "run_times": {"this_property": ["Our DFT code, r²SCAN+rVV10 single point with density of states (9 atoms, 6×6×6 k-mesh, 11×11×11 k-mesh for the density of states): 45 s on 16 vCPUs (Intel Xeon)."]}}